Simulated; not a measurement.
{"formula": "Na3ScCl6", "space_group": "P2_1/c", "property": "lattice thermal conductivity", "of": {"temperature_K": 600}, "method": {"name": "the phonons' Boltzmann equation with three-phonon, four-phonon and isotope scattering, and wave-like tunnelling between branches, on forces from r²SCAN", "program": "The DFT code, phono3py 4.13 and FourPhonon 1.3, with our own scripts for the force constants", "known_error": "In our tests near 300 K, some in PBEsol, crystals that were too anharmonic for this method or had imaginary modes came out at 0.3 to 4 times the measured value."}, "notes": ["The crystal is taken as perfectly ordered, and any mixing of its elements on one kind of site, as in a solid solution, would usually lower the conductivity, and greatly if their masses differ widely.", "An element's sites are numbered in the order in which the structure lists them.", "Wavevectors q are in the reciprocal axes of the conventional cell.", "The remaining notes are on the crystal's structure and ground state.", "The gap of a halide in r²SCAN is typically 25 to 35% too narrow, by our tests."], "caution": "Some of these results are doubtful; see the notes after them.", "values": {"conductivity_W_per_m_K": null}, "structure": {"cell": {"a": 6.653, "b": 7.142, "c": 11.884, "beta": 123.66}, "sites": [["Na", "2a", 0, 0, 0], ["Na", "4e", 0.2127, 0.086, 0.7455], ["Sc", "2d", 0.5, 0, 0.5], ["Cl", "4e", 0.1306, 0.1774, 0.4354], ["Cl", "4e", 0.2601, 0.7036, 0.4255], ["Cl", "4e", 0.4037, 0.0531, 0.2665]], "relaxed_in": "r²SCAN", "starting_structure": "a calculated one from the Materials Project"}, "ground_state": {"method": "r²SCAN", "program": "dft", "energy_above_hull_meV_per_atom": 0, "magnetic_order": "none"}, "notes_on_the_results": {"notes": ["The conductivity isn't settled, since in displacements as large as thermal motion's at 600 K the cubic forces are 35.7% of the harmonic ones, and we trust force constants of the lattice at rest only up to 30%. The fitted force constants give no imaginary phonon.", "Its phonons' widths are on average 39.4% of their frequencies, counting none as over 100%, where we trust this perturbation theory only up to 8%. Without four-phonon scattering, whose calculated rates are unsure once they are so high, the mean width would be 19.8%. The solution itself came to 0.46 W/(m K), as a mean over directions. That and the figures below may be far off, and count as no values. In our tests, crystals that were too anharmonic mostly came out at 0.4 to 0.9 times their measured conductivities, but CuI at 4 times. The force constants were fitted to the forces in 70 randomly displaced supercells, with Born charges found by perturbation theory with r²SCAN.", "By direction, the solution came to 0.45 W/(m K) along a, 0.48 along b and 0.45 along c.", "The heat capacity is 1.74 MJ/(m³ K). In displacements as large as classical thermal motion's, the cubic forces are 36% of the harmonic ones. The strongest bonds set that figure, which says little of a loosely held atom. Over all the modes, most of which carry little heat, the phonons' widths are on average 39.4% of their frequencies, and would be 19.8% without four-phonon scattering. Four-phonon collisions make 39% of the scattering of those that carry the heat.", "Half of the heat is carried by phonons below 40 cm⁻¹, and nine tenths below 309, in a spectrum that reaches 358 and whose widest gap runs from 242 to 276. Half is carried by free paths of over 0.76 nm, in modes that hold 0.87% of the heat capacity. Half is carried by phonons that are faster than 1.9 km/s, and half by those that live longer than 0.36 ps. These medians follow whichever modes still carry the heat, so more scattering can raise them.", "By frequency, in steps of 50 cm⁻¹ from zero, the shares of the heat are 56, 11, 7, 6, 5, 3 and 13%. By branch, counted from the lowest at each wavevector, the first 6 carry 21, 18, 15, 1, 2 and 1%, and the other 54 together 42%.", "These are the 8 modes with the largest shares of the heat on this mesh of 315 wavevectors, each with its number of equivalent wavevectors, its frequency, speed and lifetime, and their joint share: branch 1 at q = (0, 0, 1/5), ×2, 12 cm⁻¹, 2.1 km/s, 7.7 ps, 3.9%; branch 3 at q = (0, 1/7, 0), ×2, 31 cm⁻¹, 4.4 km/s, 1.4 ps, 3.2%; branch 3 at q = (0, 0, 1/5), ×2, 28 cm⁻¹, 4.0 km/s, 1.6 ps, 2.8%; branch 1 at q = (1/9, 0, −1/5), ×2, 13 cm⁻¹, 2.3 km/s, 5.1 ps, 2.7%; branch 3 at q = (1/9, 0, −1/5), ×2, 25 cm⁻¹, 3.8 km/s, 1.4 ps, 2.2%; branch 2 at q = (0, 1/7, 1/5), ×4, 24 cm⁻¹, 2.3 km/s, 1.9 ps, 2.0%; branch 2 at q = (1/9, 0, 0), ×2, 16 cm⁻¹, 2.4 km/s, 3.0 ps, 2.0%; branch 2 at q = (0, 1/7, 0), ×2, 17 cm⁻¹, 2.5 km/s, 2.5 ps, 1.8%. The modes nearest Γ also stand for the longer waves that the mesh misses, so their shares, and those of the lowest frequencies, depend on the mesh. The four-phonon rates are sampled at random, so the lifetime and share of a mode that is scattered mostly that way can be far off.", "It would be 16% higher without four-phonon scattering, the same with one isotope of each element, and the same by relaxation times, which treat every collision as resisting the flow. Tunnelling between modes gives 80% of it, or 0.37 W/(m K), which is left out of the shares of the heat above. Our own correction for the longest sound waves, which phono3py's mesh samples poorly, gives 3% of the conductivity. In grains of 100 nm, whose walls scatter every phonon, it is 0.46 W/(m K), or 100% as much. That includes 0.37 W/(m K) of tunnelling, which was calculated again with the walls' scattering added to the modes' widths. Of the heat in those grains, tunnelling aside, half is carried below 40 cm⁻¹ and nine tenths below 310, and the lowest three branches carry 52%. With tunnelling, the conductivity within such a grain is 0.45 W/(m K) along a, 0.48 along b and 0.44 along c. Tunnelling isn't calculated again for the mean values without four-phonon scattering and with one isotope of each element, but is held at 0.37 W/(m K).", "By the fitted force constants, the lowest optical mode at Γ is 40 cm⁻¹, with 68% of its kinetic energy on Cl (34% on Cl1 and 31% on Cl2), 22% on Na (18% on Na2) and 10% on Sc; and the lowest mode of the waves that double the cell, at q = (0, 0, 1/2), is 30 cm⁻¹, moving the atoms mostly along a, with 67% of its kinetic energy on Cl (27% on Cl1 and 21% on Cl2), 21% on Na (15% on Na2) and 12% on Sc. Under 40 cm⁻¹ the fit can be off by tens of cm⁻¹, and can hide a weak instability. A mode can be low because its atoms are heavy, so these shares needn't show which atom is held most loosely.", "At 600 K its phonons are strongly damped. Heat then also shifts their frequencies, which is left out, and can change the value by a third or more.", "A separate calculation of its harmonic spectrum, by frozen waves, found no imaginary mode at its own wavevectors."]}, "run_times": {"this_property": ["Drawing of randomly displaced supercells: 2 s on 4 vCPUs (AMD EPYC).", "r²SCAN single point, 64 runs: from 8 s (60 atoms, 4 k-points) to 27 s (100 atoms, 6 k-points) on 16 vCPUs (AMD EPYC), summing to 13 min.", "r²SCAN single point, 10 runs (60 atoms, 2 k-points): 14 to 17 s each on 4 vCPUs (AMD EPYC), summing to 2.6 min.", "r²SCAN DFPT permittivity and Born charges with their ground state (20 atoms, 24 k-points, further k-points of its own for the field's response): 14 s on 16 vCPUs (AMD EPYC).", "phono3py and FourPhonon, phonon Boltzmann transport with three-phonon scattering and randomly sampled four-phonon processes, after a fit of force constants to given forces (20 atoms, 315 three-phonon q-points): 6.6 min on 16 vCPUs (AMD EPYC).", "Together these used 5.6 vCPU-hours."]}}